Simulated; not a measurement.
{"formula": "LuCrO2", "space_group": "P2/c", "property": "relaxed structure and formation energy", "method": {"name": "r²SCAN+U (U = 1 eV on Cr)", "program": "dft", "known_error": "On oxides and halides with a U in our tests, it missed measured formation enthalpies by 0.03 eV per atom and volumes by 1% on average. Its competing phases and elements may have used any of our builds. Put on one zero, their energies agreed within 0.13 meV per atom in nine of ten, but about one magnetic run in fifty ended in another state."}, "notes": ["A learned potential took the relaxation's first steps, and DFT finished it. No distortion of lower symmetry was looked for, except any that an order of spins or orbitals brings, so the crystal may be unstable against one.", "The hull is built from a list of measured and predicted phases of these elements, in the same method. Most of those were relaxed by a learned potential and then loosely by DFT, which in a few left the potential's cell as it was.", "The energies of the metals with a U, and of O₂, F₂ and Cl₂, each have a shift that is fitted to measured formation enthalpies.", "The formation energy is relative to hcp Lu (ferromagnetic in r²SCAN, unlike the real metal; the moments lower that metal by about 25 meV per Lu atom), Cr's fitted energy and O₂'s fitted energy.", "Our list of phases has no other structure of this formula, so none was compared.", "A non-collinear magnetic order, of which none was calculated, may be lower.", "Its gap is called direct or indirect in the zone of the magnetic cell, which is twice as large as the crystal's primitive cell and folds its bands.", "In our tests on oxides, the gap in r²SCAN with a U missed measured ones by 0.5 eV on average, and was about as often too wide as too narrow.", "r²SCAN+U can choose the wrong magnetic order, or give one to a crystal that really has none."], "caution": "Some of these results are doubtful; see the notes after them.", "values": {"formation_energy_eV_per_atom": -2.74, "energy_above_hull_meV_per_atom": 236, "band_gap_eV": 0.44, "gap_is_direct": false, "least_direct_gap_eV": 0.95, "density_g_per_cm3": 7.14, "volume_Å3_per_atom": 15.05, "magnetic_order": "antiferromagnetic", "kind_of_order_is_decided_in_this_method": true, "net_moment_μB_per_formula_unit": 0.0, "dimensions_of_bonding": 3, "is_polar": false, "nearest_neighbours_Å": {"Cr–O": 1.97, "Lu–O": 2.22}, "neighbours": {"Lu": "6 O (2 at 2.22 and 4 at 2.23 Å) [LuO₆ octahedron, angles 81 to 99°]", "Cr": "2 O at 1.97 Å (174° apart)", "O": "1 Cr at 1.97 Å and 3 Lu (1 at 2.22 and 2 at 2.23 Å)"}, "shortest_distances_of_other_pairs_Å": {"Cr–Cr": 3.29, "Lu–Lu": 3.39, "Lu–Cr": 3.56}, "lowest_mixture_of_other_formulas": [{"formula": "Lu2O3", "space_group": "Ia-3", "share_of_atoms": 0.417, "formation_energy_eV_per_atom": -3.949, "structure_is_from": "the Materials Project"}, {"formula": "LuCrO3", "space_group": "Pnma", "share_of_atoms": 0.417, "formation_energy_eV_per_atom": -3.195, "structure_is_from": "the Materials Project"}, {"formula": "Cr", "share_of_atoms": 0.167}], "energy_above_that_mixture_meV_per_atom": 236}, "structure": {"cell": {"a": 6.365, "b": 3.387, "c": 5.868, "beta": 107.86}, "sites": [["Lu", "2e", 0, 0.2493, 0.25], ["Cr", "2f", 0.5, 0.719, 0.25], ["O", "4g", 0.1755, 0.2514, 0.6417]], "relaxed_in": "r²SCAN+U (U = 1 eV on Cr)", "before_relaxation": {"source": "a calculated one from the Alexandria database", "space_group": "R-3m", "cell": {"a": 3.403, "c": 18.348}, "sites": [["Lu", "3a", 0, 0, 0], ["Cr", "3b", 0, 0, 0.5], ["O", "6c", 0, 0, 0.3909]]}}, "notes_on_the_results": {"notes": ["The crystal's relaxation began in space group R-3m with 4 atoms in the primitive cell, and didn't keep that symmetry.", "Through its 6 O, Lu shares edges with 6 Lu. That count leaves out Cr.", "The lowest calculated mixture of competing phases rests on the fitted energy of Cr, with which that metal's compounds are usually off by 0.1 eV for each of its atoms, and seldom by over 0.3. Alloys and other metal-rich compounds of Cr are left out in r²SCAN+U, and one of them might lower the mixture.", "Occupations of the d shells' natural orbitals, out of 1 for each spin, with U = 1 eV on Cr: Cr, majority 0.99 × 2, 0.97 × 2, 0.52 and minority 0.16, 0.05 × 2, 0.03, 0.02.", "The electrons with a U may settle in several states, and this is the lowest that a search found in this cell."]}, "run_times": {"relaxation_and_ground_state": ["The learned potential PET-OMat, first guess at the structure, which DFT may not use (4 atoms): 10 s on 4 vCPUs (AMD EPYC).", "r²SCAN+U single point, 12 runs (spin-polarised): from 9 s (4 atoms, 196 k-points) to 26 s (16 atoms, 24 k-points, light settings) on 4 vCPUs (Intel Xeon), summing to 3.0 min.", "r²SCAN+U single point, 6 runs (spin-polarised): from 15 s (16 atoms, 108 k-points, light settings) to 42 s (8 atoms, 756 k-points) on 16 vCPUs (Intel Xeon), summing to 2.6 min.", "r²SCAN+U search for the lowest filling of the orbitals, 2 runs (spin-polarised, light settings): 9 s (4 atoms, 49 k-points) and 23 s (16 atoms, 12 k-points) on 4 vCPUs (Intel Xeon).", "r²SCAN+U relaxation (4 atoms, 722 k-points, spin-polarised, 6 steps): 36 s on 4 vCPUs (Intel Xeon).", "r²SCAN+U relaxation, 3 runs (spin-polarised): from 17 s (8 atoms, 288 k-points, 5 steps) to 32 s (4 atoms, 4,000 k-points, 5 steps) on 16 vCPUs (Intel Xeon), summing to 76 s.", "r²SCAN+U single point with band energies, 3 runs (16 atoms, 160 k-points, spin-polarised): from 32 s (bands at 38 k-points) to 74 s (bands at 169 k-points) on 16 vCPUs (Intel Xeon), summing to 2.3 min.", "Together these used 1.9 vCPU-hours."]}}